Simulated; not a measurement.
{"formula": "Ba3Bi2O6", "space_group": "I4/mmm", "property": "infrared spectrum", "method": {"name": "r²SCAN, from the harmonic vibrations at Γ and the Born charges", "program": "dft", "known_error": "In our tests of r²SCAN on 200 measured infrared and Raman lines of 41 crystals, half of the frequencies were within 1.6% and nine in ten within 7%, soft ones worst, but no intensity was compared with a measurement."}, "notes": ["By symmetry, the optical modes are 4A1g + B1g + 5Eg, seen in Raman spectra alone; 4A2u + 5Eu, seen in infrared spectra alone; and B2u, seen in neither.", "Only a few kinds of bond are examined in naming a mode's motion, so it may also stretch others.", "The lines are at their harmonic, transverse frequencies. Stability away from Γ wasn't calculated. Intensities are areas, averaged over directions and for a mole of the formula as it's written. A relative one has the largest as 100, and is null where symmetry forbids the line. Brackets give the direction of the field that is absorbed. Only the main shares of the kinetic energy are given.", "The values leave out spin–orbit coupling."], "caution": "The crystal's structure or ground state is in some doubt; see the notes after the results.", "structure": {"cell": {"a": 4.569, "c": 20.377}, "sites": [["Ba", "2a", 0, 0, 0], ["Ba", "4e", 0, 0, 0.1808], ["Bi", "4e", 0, 0, 0.4067], ["O", "4e", 0, 0, 0.3041], ["O", "8g", 0, 0.5, 0.0927]], "relaxed_in": "r²SCAN", "starting_structure": "a calculated one, made by putting other elements into a structure from the Materials Project or the Crystallography Open Database and relaxing it with the learned potential PET-OMat"}, "values": {"infrared_active_lines": 9, "strongest_line_cm-1": 160, "its_intensity_km_per_mol": 5021, "total_intensity_km_per_mol": 14275, "highest_polar_longitudinal_frequency_cm-1": 635, "lines": [{"frequency_cm-1": 41, "symmetry": "Eu (⊥ c)", "relative_intensity": 5, "raman_active": false, "kinetic_energy": "Ba 83%"}, {"frequency_cm-1": 42, "symmetry": "Eg", "relative_intensity": null, "raman_active": true, "kinetic_energy": "Ba 69%, Bi 26%"}, {"frequency_cm-1": 57, "symmetry": "Eg", "relative_intensity": null, "raman_active": true, "kinetic_energy": "Bi 45%, O 36%, Ba 18%"}, {"frequency_cm-1": 71, "symmetry": "Eu (⊥ c)", "relative_intensity": 40, "raman_active": false, "kinetic_energy": "Ba 58%, O 30%"}, {"frequency_cm-1": 97, "symmetry": "A2u (∥ c)", "relative_intensity": 6, "raman_active": false, "kinetic_energy": "Ba 62%, Bi 28%"}, {"frequency_cm-1": 102, "symmetry": "A1g", "relative_intensity": null, "raman_active": true, "kinetic_energy": "Bi 91%"}, {"frequency_cm-1": 119, "symmetry": "Eu (⊥ c)", "relative_intensity": 20, "raman_active": false, "kinetic_energy": "O 73%, Bi 15%"}, {"frequency_cm-1": 137, "symmetry": "A1g", "relative_intensity": null, "raman_active": true, "kinetic_energy": "Ba 96%"}, {"frequency_cm-1": 139, "symmetry": "Eg", "relative_intensity": null, "raman_active": true, "kinetic_energy": "O 72%, Bi 18%", "motion": "stretches Bi–O"}, {"frequency_cm-1": 141, "symmetry": "A2u (∥ c)", "relative_intensity": 1, "raman_active": false, "kinetic_energy": "Ba 88%"}, {"frequency_cm-1": 154, "symmetry": "B2u", "relative_intensity": null, "raman_active": false, "kinetic_energy": "O 100%"}, {"frequency_cm-1": 160, "symmetry": "Eu (⊥ c)", "relative_intensity": 100, "raman_active": false, "kinetic_energy": "O 75%, Bi 23%"}, {"frequency_cm-1": 173, "symmetry": "Eg", "relative_intensity": null, "raman_active": true, "kinetic_energy": "O 90%"}, {"frequency_cm-1": 202, "symmetry": "B1g", "relative_intensity": null, "raman_active": true, "kinetic_energy": "O 100%"}, {"frequency_cm-1": 214, "symmetry": "A2u (∥ c)", "relative_intensity": 8, "raman_active": false, "kinetic_energy": "O 75%, Bi 20%"}, {"frequency_cm-1": 225, "symmetry": "Eg", "relative_intensity": null, "raman_active": true, "kinetic_energy": "O 97%", "motion": "stretches Bi–O"}, {"frequency_cm-1": 228, "symmetry": "Eu (⊥ c)", "relative_intensity": 57, "raman_active": false, "kinetic_energy": "O 99%", "motion": "stretches Bi–O"}, {"frequency_cm-1": 292, "symmetry": "A1g", "relative_intensity": null, "raman_active": true, "kinetic_energy": "O 94%"}, {"frequency_cm-1": 531, "symmetry": "A2u (∥ c)", "relative_intensity": 46, "raman_active": false, "kinetic_energy": "O 95%", "motion": "stretches Bi–O"}, {"frequency_cm-1": 571, "symmetry": "A1g", "relative_intensity": null, "raman_active": true, "kinetic_energy": "O 95%", "motion": "stretches Bi–O"}]}, "ground_state": {"method": "r²SCAN", "program": "dft", "energy_above_hull_meV_per_atom": 42, "magnetic_order": "none"}, "notes_on_the_results": {"notes": ["The Born charges, as means over directions and each element's atoms, are 2.76 for Ba, 4.66 for Bi and −2.94 for O. A line's dipole needn't follow from the mean Born charges, since their principal values run from 2.37 to 3.41 for Ba, from 2.43 to 5.78 for Bi and from −5.96 to −1.40 for O.", "The remaining notes are on the crystal's structure and ground state.", "The crystal lies 42 meV per atom above another structure of this formula, one built by analogy with a form of Ba₃Sb₂O₆, in space group P-1.", "At its size, the gap in r²SCAN is typically 20 to 40% too narrow, by our tests, and can be under half the real one."]}, "run_times": {"this_property": ["r²SCAN DFPT Γ-point phonons, permittivity and Born charges with their ground state (11 atoms, 100 k-points, further k-points of its own for the field's response): 53 s on 16 vCPUs (AMD EPYC).", "r²SCAN DFPT Γ-point phonons with their ground state (11 atoms, 512 k-points): 86 s on 16 vCPUs (AMD EPYC).", "Together these used 37 vCPU-minutes."]}}